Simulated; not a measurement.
{"formula": "Y2Pd4ZnGe3", "space_group": "P-4m2", "property": "Bader charges", "method": {"name": "r²SCAN, with Bader's analysis of the density", "program": "our DFT code", "known_error": "In our tests on over 100 crystals, our DFT code's and VASP's mean charges of an element differed by 0.01 e in the median, and by about 0.3 e at most, in perchlorates, where our DFT code's match a calculation with all the electrons."}, "notes": ["Sites are numbered by element in the order of the structure's list, and are given only where an element's atoms differ by 0.05 e or more.", "A Bader charge is not an oxidation state: in a salt it's usually smaller, and in an alloy it also counts how the atoms share the space.", "Our own script averages the atoms' charges, and gives any maximum of the density on a bond between two like atoms of a non-metal or metalloid to those atoms.", "Electrons between the atoms, as in an electride, count as an atom's unless the density has a maximum there."], "structure": {"cell": {"a": 4.195, "c": 10.315}, "sites": [["Y", "2g", 0, 0.5, 0.2506], ["Pd", "1a", 0, 0, 0], ["Pd", "1b", 0.5, 0.5, 0], ["Pd", "2g", 0, 0.5, 0.6328], ["Zn", "1c", 0.5, 0.5, 0.5], ["Ge", "1d", 0, 0, 0.5], ["Ge", "2g", 0, 0.5, 0.8656]], "relaxed_in": "r²SCAN", "starting_structure": "a calculated one from the Alexandria database"}, "values": {"mean_charges_e": {"Y": 1.8, "Pd": -0.86, "Zn": 0.21, "Ge": -0.13}, "charges_of_unlike_sites_e": {"Pd1": -0.63, "Pd2": -0.64, "Pd3": -1.08}, "mean_basin_volumes_Å3": {"Y": 16.0, "Pd": 20.5, "Zn": 14.2, "Ge": 17.8}}, "ground_state": {"method": "r²SCAN", "program": "our DFT code", "energy_above_hull_meV_per_atom": 50, "magnetic_order": "none"}, "run_times": {"this_property": ["Our DFT code, r²SCAN single point with Bader charges (10 atoms, 486 k-points): 49 s on 4 vCPUs (AMD EPYC)."]}}